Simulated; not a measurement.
{"formula": "Ga3BN4", "space_group": "Cm", "property": "surface energy and band edges", "of": {"face": "(1 1 -1)", "terminations": ["Ga2N, with N at 0.12 Å beneath it as cut", "GaBN2, with N at 0.77 Å beneath it as cut"]}, "method": {"name": "r²SCAN on a slab", "program": "dft"}, "notes": ["The cut breaks 10.0 Ga–N (1.87 to 1.95 Å) and 3.3 B–N (1.80 Å) bonds per nm², for the two new faces together.", "The slab's two sides differ, so its energy and stress are their means, and any pair of numbers is in the order of the terminations.", "The slab is bare and stoichiometric. A learned potential (PET-OMat) chose its cut.", "The remaining notes are on the crystal's structure and ground state.", "The gap in r²SCAN is typically 20 to 30% too narrow, by our tests."], "caution": "Some of these results are doubtful; see the notes after them.", "structure": {"cell": {"a": 11.122, "b": 3.045, "c": 5.264, "beta": 117}, "sites": [["Ga", "2a", 0, 0, 0], ["Ga", "2a", 0.2404, 0, 0.5795], ["Ga", "2a", 0.4822, 0, 0.4809], ["B", "2a", 0.7351, 0, 0.0501], ["N", "2a", 0.0517, 0, 0.3894], ["N", "2a", 0.2871, 0, 0.256], ["N", "2a", 0.5748, 0, 0.8993], ["N", "2a", 0.8011, 0, 0.8373]], "relaxed_in": "r²SCAN", "starting_structure": "an ordered model of a disordered alloy, made by putting other elements into a structure from the Materials Project or the Crystallography Open Database and relaxing it with the learned potential PET-OMat", "slab": {"atoms": 48, "thickness_A": 15.8, "surface_cell": {"a": 5.77, "b": 5.86, "gamma": 116.9}}}, "values": {"mean_surface_energy_J_per_m2": null, "ionisation_energy_eV": null, "electron_affinity_eV": null}, "ground_state": {"method": "r²SCAN", "program": "dft", "energy_above_hull_meV_per_atom": 271, "magnetic_order": "none"}, "notes_on_the_results": {"notes": ["As cut, the slab has an electric field inside, from a polar cut or from charge that passes between its sides, and it wasn't relaxed. Another termination of this face needn't have one. Such a field tilts a slab's levels, and makes its energy depend on its thickness. So its figures are unreliable, and none is given as a value.", "The remaining notes are on the crystal's structure and ground state.", "Another structure of this formula, one from the Materials Project in space group P-43m, lies 45 meV per atom below the crystal."], "on_the_method": {"known_error": "None applies, since it gives no value."}}, "run_times": {"this_property": ["The learned potential PET-OMat, first guess at the structure, which DFT may not use (8 atoms): 9 s on 4 vCPUs (Intel Xeon).", "The learned potential PET-OMat, screening and relaxations of candidate slabs, 5 runs (at most 128 atoms): from 76 s (1 face) to 8.0 min (14 faces) on 16 vCPUs, summing to 16 min.", "r²SCAN relaxation in a fixed cell, 5 runs (cell with vacuum): from 28 s (56 atoms, 8 k-points, 5 steps) to 72 s (48 atoms, 49 k-points, 6 steps) on 16 vCPUs (AMD EPYC), summing to 3.6 min.", "r²SCAN single point, 16 runs: from 15 s (32 atoms, 16 k-points, cell with vacuum) to 4.7 min (96 atoms, 60 k-points, cell with vacuum) on 16 vCPUs (AMD EPYC), summing to 20 min.", "r²SCAN single point, 7 runs: from 7 s (8 atoms, 160 k-points) to 37 s (56 atoms, 6 k-points, cell with vacuum) on 4 vCPUs (AMD EPYC), summing to 1.7 min.", "r²SCAN single point with band energies (88 atoms, 12 k-points, bands at 22 k-points, cell with vacuum): 1.7 min on 16 vCPUs (AMD EPYC).", "r²SCAN single point with band energies, 2 runs (8 atoms, bands at 1 k-point): 6 s (108 k-points) and 7 s (135 k-points) on 4 vCPUs (AMD EPYC).", "HSE06 single point (8 atoms, 135 k-points): 15 s on 16 vCPUs (Intel Xeon).", "HSE06 single point, 2 runs (cell with vacuum): 8.5 min (32 atoms, 16 k-points) and 10 min (56 atoms, 6 k-points) on 16 vCPUs (AMD EPYC).", "Together these used 16 vCPU-hours.", "These runs were for 6 cuts of its faces together."]}}